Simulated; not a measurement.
{"property": "adsorption energy beyond DFT", "adsorbate": "CO", "adsorbate_name": "carbon monoxide", "adsorbate_formula": "CO", "surface": "bare Pt(111)", "series": ["Adsorption of light diatomic gases on bare Pt(111), changing the molecule", "Adsorption of CO on the close-packed faces of bare metals, changing the metal"], "definition": "The energy of the slab with one adsorbate, less those of the relaxed clean slab and the free adsorbate, so that a negative one means binding. It has no zero-point, thermal or spin–orbit term.", "slab": "The slab was cut from the bulk crystal, with 4 atomic layers. The lowest 2 are held at the bulk's places. Its cell has 64 Pt, and one adsorbate on one side, which is 0.94 per nm².", "structures": "A value beyond DFT is from single points on r²SCAN+rVV10's lattice and structures, and not at its own minimum. The structure with the adsorbate is the lowest found in which it stays whole, from poses that learned potentials proposed. Its C is bonded to 3 Pt of the surface, in a hollow with no atom of the next layer beneath it.", "methods": {"RPA": "Exact exchange and the RPA's correlation on PBEsol's orbitals, with PAW, cutoffs of 570 eV for the orbitals and 200 eV for the response, and the DFT code's own corrections for that cutoff and for the mesh. It takes the whole slab, without spin, in a cell 22 Å high, with a shifted 2×2 mesh, and the free adsorbate in a box. The slab has Fermi–Dirac smearing of 0.1 eV.", "the functionals": "Plane-wave PAW DFT, with a dipole correction and Gaussian smearing of 0.2 eV, extrapolated to none. r²SCAN+rVV10 relaxed the slabs at a cutoff of 570 eV with a Γ-centred 3×3 mesh. rev-vdW-DF2, vdW-DF2 and RPBE each relaxed the lowest structure and its references again, with no search of its own (so a looser form may be lower in it) and with the slab scaled to its own lattice, at 510 eV (570 for vdW-DF2). The free adsorbate is in a box, at Γ with 0.01 eV of smearing. The DFT code's cutoffs are the middle of a smooth edge, and its single points have its search for lower electronic states. The slab's runs have no spin."}, "known_errors": {"beyond DFT": "Against 14 measured energies of H, O, I, CH₃, CO and NO on late transition metals, RPA erred by 0.12 eV (6%) on average, which met our marks; r²SCAN+rVV10 erred by 0.54 eV (27%) in the same cases. In tests of convergence alone, a finer mesh or a higher response cutoff moved the RPA by 0.01 eV (1%) on average.", "the functionals": "Against 21 measured energies of atoms, CH₃, CO and NO on late transition metals, most at a higher coverage than ours, r²SCAN+rVV10 failed our check. It missed them by 0.55 eV on average (23% of their mean), always binding too strongly, and changes between like cases by 0.14 eV (38%). The other methods' errors in the energies were 20% in rev-vdW-DF2, 8% in vdW-DF2 and 8% in RPBE. For CO and NO alone r²SCAN+rVV10's error was 51%, and it put CO on another site on 4 of 5 metals where it is measured on top. Against the RPA on its own structures, on Cu, Ru, Mo and TiN, r²SCAN+rVV10 bound molecules more strongly by 0.42 eV on average (44%, in 38 cases), and atoms and radicals by 0.45 eV (12%, in 17). rev-vdW-DF2 did so by 21% and 13%. In 70 random cases, two searches that were at least as thorough as this one differed by over 0.05 eV in five (by up to 1.2 eV, or about 50%), and in a sixth only one of them found a minimum with the molecule whole. So a lower structure is missed in a few per cent or more. In 25 cases, 1.3 to 2 times the area moved the energy by 0.02 eV on average (1%), and 0.19 at most. On ten metallic faces two more held layers moved CO's and O's energies by 0.06 eV on average (2%), and by 0.13 at most."}, "notes": ["The energies here count from the unsheared slab, with the crystal's own stacking."], "adsorption_energy_eV": {"RPA": -1.28, "r²SCAN+rVV10": -2.11, "rev-vdW-DF2": -1.91, "vdW-DF2": -1.14, "RPBE": -1.45}, "agreement": "All the methods agree on the sign.", "structure": {"about": "In Å, from the slab's nearest atom, with z along the outward normal.", "cell_ang": [[11.102, 0.0, 0.0], [-5.551, 9.615, 0.0], [0.0, 0.0, 24.0]], "adsorbate": ["C 0.00 1.64 1.30", "O 0.00 1.64 2.48"], "nearest_atoms_of_the_slab": ["Pt 0.00 0.00 0.00", "Pt 1.42 2.46 0.00", "Pt -1.42 2.46 0.00", "Pt 2.81 0.01 -0.12", "Pt -2.82 0.01 -0.12", "Pt 0.00 4.89 -0.12", "Pt 1.38 0.84 -2.37", "Pt -1.38 0.84 -2.37", "Pt 0.00 3.23 -2.37", "Pt 1.39 -2.37 -0.12"]}, "run_times": ["the RPA on PBEsol's orbitals, in the DFT code, 2 runs (64 to 66 atoms): 173 to 177 s each on one H200.", "the RPA on PBEsol's orbitals, for the free adsorbate, in the DFT code (2 atoms): 14 s on one H200."]}